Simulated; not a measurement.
{"formula": "Sr2PtGa3", "space_group": "P6_3/mmc", "property": "Bader charges", "method": {"name": "r²SCAN, with Bader's analysis of the density", "program": "our DFT code", "known_error": "In our tests on over 100 crystals, our DFT code's and VASP's mean charges of an element differed by 0.01 e in the median, and by about 0.3 e at most, in perchlorates, where our DFT code's match a calculation with all the electrons."}, "notes": ["A Bader charge is not an oxidation state: in a salt it's usually smaller, and in an alloy it also counts how the atoms share the space.", "Our own script averages the atoms' charges, and gives any maximum of the density on a bond between two like atoms of a non-metal or metalloid to those atoms.", "Electrons between the atoms, as in an electride, count as an atom's unless the density has a maximum there.", "The values leave out spin–orbit coupling."], "structure": {"cell": {"a": 5.833, "c": 8.771}, "sites": [["Sr", "4f", "1/3", "2/3", 0.0506], ["Pt", "2a", 0, 0, 0], ["Ga", "6h", 0.8436, 0.6872, 0.25]], "relaxed_in": "r²SCAN", "starting_structure": "a calculated one from the Alexandria database"}, "values": {"mean_charges_e": {"Sr": 1.28, "Pt": -1.51, "Ga": -0.35}, "mean_basin_volumes_Å3": {"Sr": 18.7, "Pt": 27.2, "Ga": 21.6}}, "ground_state": {"method": "r²SCAN", "program": "our DFT code", "energy_above_hull_meV_per_atom": 84, "magnetic_order": "none"}, "notes_on_the_results": {"notes": ["The remaining notes are on the crystal's structure and ground state.", "Another structure of this formula, one from Alexandria in space group Pmm2, lies 43 meV per atom below the crystal."]}, "run_times": {"this_property": ["Our DFT code, r²SCAN single point with Bader charges (12 atoms, 486 k-points): 63 s on 4 vCPUs (Intel Xeon)."]}}